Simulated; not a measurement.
{"formula": "BaAu4Ga", "space_group": "C2/m", "property": "orbital make-up of the electronic states", "method": {"name": "r²SCAN, with Löwdin's projections of the states", "program": "our DFT code", "known_error": "In our tests on 61 crystals, our DFT code and VASP agreed within 0.05 eV on a centre and 1 point on a share nine times in ten, but another choice of orbitals often changes a share by 10 to 60% of itself, and typically moves a centre by 0.1 eV, or by 0.3 for an early metal's d and 0.7 for a metal's p."}, "notes": ["Our DFT code projects the states on free atoms' orbitals, made orthogonal by Löwdin's method, and our own script averages over energy, so counts and shares are approximate.", "A shell's centre is the mean energy of the middle 80% of its filled states, over all its element's atoms, and its marks are the means around their 10% and 90% points. Its count includes its share of the bonds, so a formally empty shell has one too.", "Energies are from the Fermi level, and states are counted down to −12 eV, or −17 for Ba 5p, Ga 4s and Ga 4p. A shell may have gaps between its marks, so its centre is a mean and needn't be a level. Weight in a distant band can pull a mark far out, and the centre too.", "Densities of states are of both spins, and are converged to about 5%, except beside narrow peaks and in dips. Those at the Fermi level are averaged over about 0.1 eV, so beside a steep edge they take in its tail.", "The rest of the states lies in shells that aren't named, such as most elements' outer s, or in no orbital, as between the atoms. Most metals' empty p shells aren't projected on, so their neighbours' counts and shares take in part of that weight.", "The empty d shell of Ba is projected on for the shares, and not for the counts.", "The d shell of Ba is wide enough to take in part of the neighbours' states, so its weight at the Fermi level can be too high.", "These states are calculated without spin–orbit coupling, which would split Au 5d and Ba 5p."], "values": {"filled_shells": {"Ba 5p": {"electrons_per_atom": 6.0, "centre_eV": -13.67, "lower_mark_eV": -13.8, "upper_mark_eV": -13.1}, "Au 5d": {"electrons_per_atom": 9.7, "centre_eV": -4.48, "lower_mark_eV": -5.9, "upper_mark_eV": -2.9}, "Ga 4s": {"electrons_per_atom": 1.5, "centre_eV": -6.36, "lower_mark_eV": -9.1, "upper_mark_eV": -1.1}, "Ga 4p": {"electrons_per_atom": 2.5, "centre_eV": -3.66, "lower_mark_eV": -7.0, "upper_mark_eV": -0.5}}, "states_at_the_fermi_level_per_eV_per_atom": 0.35, "mean_states_per_eV_per_atom_in_ranges_from_the_fermi_level": {"−1.5 to 0 eV": 0.32, "−0.3 to 0 eV": 0.35, "0 to 0.3 eV": 0.32, "0 to 1.5 eV": 0.41}, "shares_at_the_fermi_level_percent": {"Ga 4p": 22, "Ba 5d": 21, "Au 5d": 14, "Ga 4s": 5, "the rest": 39}, "states_at_the_fermi_level_per_eV_per_atom_of_its_element": {"Ba 5d": 0.43, "Au 5d": 0.071, "Ga 4s": 0.098, "Ga 4p": 0.46}}, "structure": {"cell": {"a": 10.578, "b": 7.329, "c": 7.382, "beta": 109.63}, "sites": [["Ba", "4i", 0.1732, 0, 0.7835], ["Au", "4g", 0, 0.2935, 0], ["Au", "4i", 0.1678, 0, 0.227], ["Au", "8j", 0.1126, 0.2959, 0.4264], ["Ga", "4i", 0.41, 0, 0.2486]], "relaxed_in": "r²SCAN", "starting_structure": "a calculated one from the Alexandria database"}, "ground_state": {"method": "r²SCAN", "program": "our DFT code", "energy_above_hull_meV_per_atom": 60, "magnetic_order": "none"}, "notes_on_the_results": {"notes": ["Within 1.5 eV of the Fermi level the density of states, per eV and atom and averaged over about 0.1 eV, is highest (0.49) at +0.60 eV. Within 1.5 eV of the Fermi level it is lowest (0.22) at −0.85 eV."]}, "run_times": {"this_property": ["Our DFT code, r²SCAN single point with density of states, 2 runs (12 atoms, 180 k-points, 1,210-point k-mesh for the density of states): 49 to 50 s each on 16 vCPUs (AMD EPYC).", "Of these, the runs added for the analysis of the shells (methods run: r²SCAN) used 13 vCPU-minutes.", "Of these, the runs added for the analysis of the Fermi level (methods run: r²SCAN) used 13 vCPU-minutes.", "A calculation may also rest on runs that weren't added for it."]}}